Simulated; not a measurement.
{"formula": "La2Cu4InAl3", "space_group": "P-4m2", "property": "relaxed structure and formation energy", "method": {"name": "r²SCAN", "program": "dft", "known_error": "On alloys and other crystals with few anions or none in our tests, it missed measured formation enthalpies by 0.05 eV per atom and volumes by 1.5% on average. Its competing phases and elements may have used any of our builds. Put on one zero, their energies agreed within 0.13 meV per atom in nine of ten, but about one magnetic run in fifty ended in another state."}, "notes": ["A learned potential took the relaxation's first steps, and DFT finished it. No distortion of lower symmetry was looked for, except any that an order of spins or orbitals brings, so the crystal may be unstable against one.", "The hull is built from a list of measured and predicted phases of these elements, in the same method. Most of those were relaxed by a learned potential and then loosely by DFT, which in a few left the potential's cell as it was.", "In our tests the cohesive energies of 22 transition metals missed by 0.4 eV per atom on average, and a compound carries its elements' errors in proportion.", "The states at the Fermi level are averaged over about 0.1 eV.", "A label such as Cu1 counts that element's sites, in the structure's order.", "Our list of phases has no other structure of this formula, so none was compared."], "values": {"formation_energy_eV_per_atom": -0.391, "energy_above_hull_meV_per_atom": 68, "cohesive_energy_eV_per_atom": 4.05, "band_gap_eV": 0.0, "states_at_fermi_level_per_eV_per_atom": 0.67, "unenhanced_sommerfeld_coefficient_mJ_per_K2_per_mol_of_atoms": 1.58, "density_g_per_cm3": 6.22, "volume_Å3_per_atom": 19.42, "magnetic_order": "none", "dimensions_of_bonding": 3, "is_polar": false, "nearest_neighbours_Å": {"Cu–Al": 2.47, "Cu–In": 2.62, "La–Cu": 3.27}, "neighbours": {"La": "8 Cu (4 at 3.27 and 4 at 3.31 Å), 6 Al (4 at 3.31 and 2 at 3.46 Å) and 2 In at 3.46 Å", "Cu1 and Cu2": "4 Al at 2.49 Å, 4 Cu at 3.07 Å and 4 La at 3.27 Å", "Cu3": "3 Al (1 at 2.47 and 2 at 2.62 Å), 2 In at 2.62 Å and 4 La at 3.31 Å", "In": "4 Cu at 2.62 Å, 4 Al at 3.07 Å and 4 La at 3.46 Å [distorted cuboctahedron]", "Al1": "4 Cu at 2.62 Å, 4 In at 3.07 Å and 4 La at 3.46 Å [distorted cuboctahedron]", "Al2": "5 Cu (1 at 2.47 and 4 at 2.49 Å) and 4 La at 3.31 Å"}, "shortest_distances_of_other_pairs_Å": {"Al–Al": 3.91}, "lowest_mixture_of_other_formulas": [{"formula": "LaCu3Al2", "space_group": "Cmmm", "share_of_atoms": 0.6, "formation_energy_eV_per_atom": -0.401, "structure_is_from": "the Materials Project"}, {"formula": "La2Cu5Al5", "space_group": "Pmmm", "share_of_atoms": 0.24, "formation_energy_eV_per_atom": -0.451, "structure_is_from": "Alexandria"}, {"formula": "La3In5", "space_group": "Cmcm", "share_of_atoms": 0.16, "formation_energy_eV_per_atom": -0.686, "structure_is_by_analogy": true}], "energy_above_that_mixture_meV_per_atom": 68}, "structure": {"cell": {"a": 4.346, "c": 10.282}, "sites": [["La", "2g", 0, 0.5, 0.2379], ["Cu", "1a", 0, 0, 0], ["Cu", "1b", 0.5, 0.5, 0], ["Cu", "2g", 0, 0.5, 0.6422], ["In", "1c", 0.5, 0.5, 0.5], ["Al", "1d", 0, 0, 0.5], ["Al", "2g", 0, 0.5, 0.8826]], "relaxed_in": "r²SCAN", "before_relaxation": {"source": "a calculated one from the Alexandria database", "space_group": "P-4m2", "cell": {"a": 4.364, "c": 10.342}, "sites": [["La", "2g", 0, 0.5, 0.2366], ["Cu", "1a", 0, 0, 0], ["Cu", "1b", 0.5, 0.5, 0], ["Cu", "2g", 0, 0.5, 0.6428], ["In", "1c", 0.5, 0.5, 0.5], ["Al", "1d", 0, 0, 0.5], ["Al", "2g", 0, 0.5, 0.8806]]}}, "notes_on_the_results": {"notes": ["The formation energy is relative to double hcp La, fcc Cu, tetragonal In and fcc Al.", "No lower state came from starting with parallel or opposed spins."]}, "run_times": {"relaxation_and_ground_state": ["The learned potential PET-MAD, first guess at the structure, which DFT may not use (10 atoms): 15 s on 4 vCPUs (Intel Xeon).", "r²SCAN single point, 8 runs (10 atoms): from 11 s (196 k-points, light settings) to 39 s (192 k-points, spin-polarised, light settings) on 4 vCPUs (AMD EPYC), summing to 3.4 min.", "r²SCAN single point, 4 runs (20 atoms, spin-polarised, light settings): from 23 s to 32 s (both of those: 96 k-points) on 16 vCPUs (AMD EPYC), summing to 1.8 min.", "r²SCAN relaxation (10 atoms, 196 k-points, 5 steps): 24 s on 4 vCPUs (AMD EPYC).", "r²SCAN relaxation (10 atoms, 432 k-points, 4 steps): 16 s on 16 vCPUs (AMD EPYC).", "r²SCAN single point with band energies (10 atoms, 256 k-points, bands at 115 k-points): 16 s on 16 vCPUs (AMD EPYC).", "Together these used 53 vCPU-minutes."]}}